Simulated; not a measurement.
{"subject": "Segregation of S to the coincidence interface of Cu(111) with β-Si3N4(0001)", "series": ["Guests at the coincidence interface of Cu(111) with β-Si3N4(0001), in which the guest changes", "S at the interfaces of Cu (fcc), in which the other material or the faces that meet changes"], "method": "Plane-wave PAW r²SCAN, at a cutoff of 510 eV, with no spin–orbit coupling, zero-point energy or entropy. The periodic cell has 116 sites and one guest for every 0.50 nm² of the interface, 7.6 Å from its images. Its size is fixed, and its second interface, whose atoms are held, is 14.0 Å away across the Cu. The learned potential PET-MAD proposed forms at the interface from 58 starts. r²SCAN relaxed 7 of those forms, mostly the likeliest to be lowest. The perfect crystal, in a cell of 108 sites, was searched likewise. The starts had the guest both on sites and in holes, and an atom that it replaces goes to the perfect crystal. A guest beside a vacancy wasn't tried, and a large one may lie lower there. Nor was it tried on the sites of the Si3N4 or inside that, where it may lie lower. Relaxations ran to 0.015 eV/Å, looser than the program's default, on 6 k-points with a Gaussian smearing of 0.25 eV. Each energy is a single point on 42 k-points, at a smearing of 0.15 eV, with a search for lower electronic states, extrapolated to no smearing. In those the program solves a few k-points and interpolates to the rest, which isn't its default, and the search's trials take a coarser mesh. The other cells' meshes are about as dense. The other methods are such single points on r²SCAN's lowest structures, scaled to their own volume of Cu: PBEsol (480 eV, lengths × 0.9964) and RPBE (480 eV, lengths × 1.0269). Neighbours are an element's atoms up to 1.25 times as far as its nearest. A segregation energy is a form's energy less that of the guest's lowest form in the perfect crystal, so a negative one means that the interface binds it. Whether the guest would dissolve or precipitate isn't tested.", "known_errors": "In our tests on 6 cases at interfaces, twice the area moved the lowest segregation energy by 0.04 eV on average (8% of the mean size, and at most 0.11 eV), and the change in the work of separation by 0.07 eV on average (8% of the mean size, and at most 0.18 eV). Harder searches on other potentials found a form over 0.05 eV lower, in the bulk or at the interface, in none of 20 random cases, and on the faces in 4 of 20. None of those tests had a compound wire or SiO2. ", "lab_check": "Too few measurements could be compared to pass or fail our segregation energies at interfaces. Against the only one, a loosely measured enthalpy at Al's interface with Al₂O₃, r²SCAN bound the guest too weakly, by 57% of the measured size.", "clean_interface": {"method": "r²SCAN", "surface_cells_of_wire_and_partner": [9, 1], "angle_between_their_shortest_lattice_vectors_deg": 0.0, "wire_strain_percent": 0, "partner_principal_strains_percent": [-0.3, -0.3], "wire_thickness_A": 14.0, "partner_thickness_A": 11.8, "wire_atoms_in_a_full_layer": 9, "wire_atoms_added_at_the_interface": -3, "wires_outer_layers": [{"atoms": 6, "spacing_from_the_partners_first_layer_A": 1.36}], "pairs_across_the_interface": {"Cu-N": {"shortest_A": 2.0, "within_2.44_A": {"pairs_per_nm2": 12.0, "mean_A": 2.01}}, "Cu-Si": {"shortest_A": 2.43, "within_2.92_A": {"pairs_per_nm2": 12.0, "mean_A": 2.51}}}, "work_of_separation_J_m2": 2.74, "parted_face": "The faces keep the interface's own arrangement or number of atoms, so they aren't both perfect.", "work_of_adhesion_against_a_perfect_face_J_m2": 2.17, "work_of_parting_one_layer_within_the_wire_J_m2": 2.68, "found_by": "learned potentials' searches over translations and the number of the wire's atoms, with the lowest forms relaxed in r²SCAN. The orientation and termination were chosen, and the interface was kept sharp."}, "in_the_perfect_crystal": [{"form": "in place of Cu", "r²SCAN": {"site_without_the_guest": {"neighbours": "12 Cu at a mean 2.53 Å", "Voronoi_volume_A3": 11.4}, "guest_to_neighbours_A": {"Cu": [2.55, 2.55, 2.56, 2.56, 2.56, 2.56, 2.57, 2.57, 2.57, 2.57, 2.57, 2.57]}, "guest_Voronoi_volume_A3": 11.9, "largest_move_of_the_host_A": 0.04, "guest_Bader_charge_e": -0.75}}, {"form": "interstitial", "r²SCAN": {"nearest_site_of_the_clean_cell_A": 1.49, "guest_to_neighbours_A": {"Cu": [2.08, 2.13, 2.13, 2.14, 2.14, 2.23]}, "guest_Voronoi_volume_A3": 9.6, "largest_move_of_the_host_A": 0.59, "guest_Bader_charge_e": -0.79, "above_the_lowest_eV": 1.96}}], "at_the_interface": [{"form": "in place of Cu, 1.1 Å from the plane", "such_places_per_nm2": 6.02, "r²SCAN": {"site_without_the_guest": {"neighbours": "1 N at a mean 2.01 Å, 7 Cu at a mean 2.57 Å and 3 Si at a mean 2.94 Å", "Voronoi_volume_A3": 12.8}, "guest_off_that_site_A": 1.28, "guest_to_neighbours_A": {"Si": [2.17], "Cu": [2.18, 2.21, 2.4, 2.44], "N": [2.94, 3.07, 3.13, 3.23, 3.25]}, "guest_Voronoi_volume_A3": 14.6, "largest_move_of_the_host_A": 0.61, "guest_Bader_charge_e": -1.06, "segregation_energy_eV": -0.95}}, {"form": "in place of Cu, 2.8 Å from the plane (the roomiest site)", "such_places_per_nm2": 6.02, "r²SCAN": {"site_without_the_guest": {"neighbours": "10 Cu at a mean 2.51 Å", "Voronoi_volume_A3": 13.0}, "guest_to_neighbours_A": {"Cu": [2.36, 2.38, 2.44, 2.49, 2.52, 2.53, 2.59, 2.66, 2.76, 2.76]}, "guest_Voronoi_volume_A3": 13.4, "largest_move_of_the_host_A": 0.12, "guest_Bader_charge_e": -0.76, "segregation_energy_eV": -0.86}}, {"form": "in place of Cu, 1.1 Å from the plane", "such_places_per_nm2": 6.02, "r²SCAN": {"site_without_the_guest": {"neighbours": "1 N at a mean 2.00 Å, 7 Cu at a mean 2.52 Å and 2 Si at a mean 2.69 Å", "Voronoi_volume_A3": 12.2}, "guest_off_that_site_A": 1.2, "guest_to_neighbours_A": {"Si": [2.16], "Cu": [2.17, 2.19, 2.37, 2.41], "N": [2.97, 3.0, 3.1, 3.25, 3.54]}, "guest_Voronoi_volume_A3": 13.3, "largest_move_of_the_host_A": 0.4, "guest_Bader_charge_e": -1.09, "segregation_energy_eV": -0.81}}, {"form": "interstitial, 1.2 Å from the plane", "such_places_per_nm2": 6.02, "r²SCAN": {"nearest_site_of_the_clean_cell_A": 1.86, "guest_to_neighbours_A": {"Si": [2.16], "Cu": [2.21, 2.22, 2.24, 2.24, 2.53], "N": [2.83, 2.89, 3.36, 3.43, 3.52]}, "guest_Voronoi_volume_A3": 11.7, "largest_move_of_the_host_A": 0.46, "guest_Bader_charge_e": -1.1, "segregation_energy_eV": -0.69}}, {"form": "near a site of Cu, whose atom it has pushed into a hole, 1.1 Å from the plane", "such_places_per_nm2": 6.02, "r²SCAN": {"site_without_the_guest": {"neighbours": "1 N at a mean 2.01 Å, 7 Cu at a mean 2.57 Å and 3 Si at a mean 2.94 Å", "Voronoi_volume_A3": 12.8}, "guest_to_the_pushed_atom_A": 2.57, "guest_off_that_site_A": 1.24, "guest_to_neighbours_A": {"Si": [2.19], "Cu": [2.23, 2.27, 2.41, 2.48, 2.57], "N": [2.94, 3.08, 3.13, 3.28, 3.28]}, "guest_Voronoi_volume_A3": 13.8, "largest_move_of_the_host_but_for_the_pushed_atom_A": 0.57, "guest_Bader_charge_e": -1.08, "segregation_energy_eV": -0.25}}, {"form": "in place of Cu, 2.7 Å from the plane", "such_places_per_nm2": 6.02, "r²SCAN": {"site_without_the_guest": {"neighbours": "11 Cu at a mean 2.53 Å", "Voronoi_volume_A3": 12.3}, "guest_to_neighbours_A": {"Cu": [2.29, 2.41, 2.44, 2.48, 2.51, 2.63, 2.7, 2.7, 2.74, 2.77, 2.84]}, "guest_Voronoi_volume_A3": 12.8, "largest_move_of_the_host_A": 0.11, "guest_Bader_charge_e": -0.72, "segregation_energy_eV": -0.24}}, {"form": "in place of Cu, 2.7 Å from the plane (the tightest site)", "such_places_per_nm2": 6.02, "r²SCAN": {"site_without_the_guest": {"neighbours": "12 Cu at a mean 2.53 Å", "Voronoi_volume_A3": 11.4}, "guest_off_that_site_A": 0.36, "guest_to_neighbours_A": {"Cu": [2.28, 2.4, 2.4, 2.44, 2.45, 2.51, 2.68, 2.69, 2.74, 2.75]}, "guest_Voronoi_volume_A3": 12.0, "largest_move_of_the_host_A": 0.16, "guest_Bader_charge_e": -0.77, "segregation_energy_eV": -0.15}}], "lowest_form": {"segregation_energy_eV": {"r²SCAN": -0.95, "RPBE": -1.08}, "agreement": "The methods agree on the sign. In r²SCAN and RPBE the interface binds the guest. They span 0.13 eV, or 12% of the largest."}, "cohesion": {"method": "The cell is parted between its two materials by 13 Å of vacuum, with a dipole correction, and relaxed. The change in the work of separation is the guest's energy on the faces less that in its lowest form at the interface (Rice and Wang's measure), so a positive one strengthens it and a negative one embrittles it. This is ideal brittle parting, with no plasticity, and it matters only as far as the guest gathers there. r²SCAN relaxed 6 of the potential's forms on the faces. Some places that would also draw an added Cu atom out of the perfect crystal aren't counted for an added guest. The two materials stay joined at the cell's second interface.", "lab_check": "This sort missed its lab check, of the sign of a guest's effect on adhesion. With the guest in the lowest form that counted on either face, r²SCAN (in some cases r²SCAN+rVV10) had the right sign in 12 of 13 cases where it lowers a measured adhesion, and in 6 of 11 where it raises one (3 of 11 before we found values on oxides' faces unsound, and stopped counting them). With the guest kept on the wire's face those were 9 of 13 and 9 of 11. Most of the measurements are loose, and a bare face can be far more reactive than a real one.", "doubts": ["Some of these results are doubtful; see the notes after them."], "with_the_guest_on_the_face_of_the_wire": {"form": "added, 1.6 Å beyond the outermost plane of the face of Cu", "r²SCAN": {"guest_to_neighbours_A": {"Cu": [2.18, 2.18, 2.18]}, "largest_move_of_the_host_A": 0.14, "guest_Bader_charge_e": -0.68, "change_in_work_function_eV": 0.84, "segregation_energy_eV": -2.69}, "change_in_work_of_separation_eV_per_guest": {"r²SCAN": -1.74, "RPBE": -1.36}}, "with_the_guest_on_the_face_of_the_other_material": {"form": "added, 0.8 Å beyond the outermost plane of the face of Si3N4", "r²SCAN": {"guest_to_neighbours_A": {"N": [1.73], "Si": [2.29]}, "largest_move_of_the_host_A": 1.12, "guest_Bader_charge_e": -0.19, "change_in_work_function_eV": -0.06}}, "notes_on_the_results": {"doubts": ["The clean Cu parts more easily within itself, so this isn't where the joint would break, and its own atoms may also gain by staying on the other face.", "So its faces are metastable, and the value of a guest that disturbs them is unsure by up to about 0.7 eV.", "The bare Si3N4 is rough and soft. "]}}, "structure": {"about": "The lowest form at the interface, relaxed in r²SCAN, in Å, from the guest outwards. The interface is normal to z.", "cell": [[7.585, 0.0, 0.0], [-3.792, 6.569, 0.0], [0.0, 0.0, 25.863]], "atoms": "S 0.00 0.00 0.00; Si -1.14 0.28 1.82; Cu -0.08 1.18 -1.84; Cu -0.04 -2.19 0.25; Cu -1.33 -1.12 -1.66; Cu 1.24 -1.16 -1.75; N -1.39 1.97 1.69; N 1.38 2.03 1.84; N 1.14 -2.29 1.81; Cu 2.50 1.02 -1.73; Cu 2.52 -1.98 0.35; N -2.66 -0.49 1.77; N -0.31 -0.25 3.23; Cu -2.60 1.07 -1.77; Cu -2.65 -1.98 0.36; Si 0.01 3.02 1.80; Si 1.09 -1.28 3.20; Cu -3.73 0.37 0.31; Cu -0.07 -0.37 -3.79; Cu 1.19 3.27 -1.69; Cu -1.36 3.27 -1.75; N 2.46 -0.23 3.12; Si 2.21 1.49 3.20; Cu 3.72 -1.14 -1.69; Si -3.00 2.60 1.79; Cu 1.22 1.83 -3.78; Cu -1.35 1.83 -3.81; Cu 2.46 -0.38 -3.79; Cu -2.59 -0.39 -3.77; Cu 1.18 -2.56 -3.80; Cu -1.34 -2.55 -3.76; Si -1.14 0.22 4.69; N -1.34 1.94 4.66; Si 4.04 -0.92 3.21; N 1.04 -2.21 4.67; N 1.44 1.95 4.69; Cu -3.88 3.17 -1.78; N -2.71 -0.48 4.68; N -3.77 2.15 3.26; Si 0.04 2.97 4.70; Cu -5.06 2.38 0.34; N 3.80 -2.62 3.28; Cu -3.86 1.81 -3.83; Cu 3.73 -2.57 -3.79; Cu 1.19 0.38 -5.85; Cu -1.33 0.38 -5.84; Cu -0.07 -1.81 -5.84; Si -2.92 2.63 4.69; N -0.33 -0.27 6.14; Si 1.07 -1.29 6.13; Cu -0.07 2.57 -5.85; N 2.46 -0.25 6.11; Cu 2.46 -1.82 -5.85; Cu -2.60 -1.81 -5.83; Si 2.26 1.46 6.13; Cu -2.59 2.57 -5.86; Cu -3.86 0.37 -5.85; Si 4.04 -0.94 6.13; N -3.75 2.17 6.14; Si -1.13 0.21 7.60; N 3.86 -2.66 6.15; N -1.33 1.93 7.60; N 1.45 1.94 7.59; N 1.05 -2.24 7.58; Cu -0.08 1.14 -7.92; Cu -1.33 -1.05 -7.87; Cu 1.19 -1.07 -7.89; N -2.71 -0.49 7.58; Si 0.05 2.96 7.60; Cu -5.13 2.58 -5.84; Cu 2.46 1.14 -7.89; Cu -2.58 1.14 -7.92; Cu -0.06 -3.25 -7.88; Si -2.92 2.61 7.59; Cu 3.73 -1.06 -7.90; Cu 2.47 -3.27 -7.94; N -0.33 -0.28 9.04; Si 1.07 -1.30 9.03; N 2.46 -0.27 9.05; Si 2.27 1.45 9.03; Cu 4.98 -3.24 -7.88; Si 4.04 -0.96 9.03; Cu -0.07 -0.29 -9.94; N -3.74 2.15 9.04; Cu 1.17 1.91 -9.92; N 3.86 -2.68 9.05; Cu 2.46 -0.30 -9.91; Cu -2.55 -0.29 -9.93; Cu -1.33 -2.49 -9.89; Cu 1.19 -2.55 -9.94; Cu -1.33 1.88 -10.22; Si -1.12 0.20 10.52; N 1.44 1.93 10.47; N 1.06 -2.26 10.47; N -1.33 1.91 10.55; N -2.71 -0.50 10.47; Cu -3.85 1.88 -9.95; Cu 3.72 -2.51 -9.96; Si 0.05 2.95 10.52; Si -2.92 2.59 10.52; N -0.31 -0.29 11.95; Cu 1.19 0.57 -11.92; Cu -0.06 -1.79 -11.90; Si 1.04 -1.32 11.91; N 2.46 -0.28 11.91; Si 2.27 1.48 11.91; Cu 2.36 -1.80 -11.92; Cu -2.55 -1.70 -11.90; Cu -1.27 0.38 -12.27; Cu -3.76 0.40 -11.92; Cu -0.04 2.74 -12.27; Si 4.08 -0.98 11.91; N -3.75 2.13 11.95; Cu -2.69 2.62 -12.27; N 3.86 -2.67 11.95; Cu -5.18 2.67 -11.90"}, "notes_on_the_results": {"doubts": ["In PBEsol, at the interface, there's no value. Another form or spin state lies over 0.05 eV below r²SCAN's lowest there, in that method."]}, "run_times": ["relaxations with the learned potential PET-MAD, which propose the guest's sites, 3 runs (108 to 116 atoms): 130 to 391 s each on 16 vCPUs (AMD EPYC).", "r²SCAN relaxation, 25 runs (108 to 117 atoms): 95 to 476 s each on 8 vCPUs (AMD EPYC, AMD EPYC 9755, Intel Xeon).", "r²SCAN single point, with a search for lower electronic states, in the DFT code, 7 runs (108 to 117 atoms): 29 to 62 s each on one H200.", "r²SCAN single point, with a search for lower electronic states, in the DFT code, 2 runs (109 to 117 atoms): 36 to 44 s each on one H100.", "PBEsol stresses of the perfect crystal, for its lattice, in the DFT code (1 atoms): 4 s on 16 vCPUs (AMD EPYC).", "PBEsol single point, with a search for lower electronic states, in the DFT code, 6 runs (108 to 117 atoms): 22 to 37 s each on one H200.", "RPBE stresses of the perfect crystal, for its lattice, in the DFT code (1 atoms): 5 s on 16 vCPUs (AMD EPYC).", "RPBE single point, with a search for lower electronic states, in the DFT code, 6 runs (108 to 117 atoms): 22 to 36 s each on one H200.", "RPBE single point, with a search for lower electronic states, in the DFT code, 2 runs (108 to 117 atoms): 27 to 30 s each on one H100.", "r²SCAN single point, with a search for lower electronic states, in the DFT code, 7 runs (116 to 117 atoms): 421 to 721 s each on 16 vCPUs (AMD EPYC).", "PBEsol single point, with a search for lower electronic states, in the DFT code, 2 runs (116 to 117 atoms): 32 to 34 s each on one H100."]}